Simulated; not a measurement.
{"formula": "Hg2RhF8", "space_group": "P-1", "property": "magnetic ordering temperature, exchange couplings and magnons", "method": {"name": "r²SCAN fit to collinear orders' energies, with a classical Monte Carlo", "program": "The DFT code and UppASD 6.0.2", "known_error": "On insulators in our tests, it came within a quarter of the measured ordering temperature for 8 of 17, and was mostly too high."}, "notes": ["These values belong to the calculated collinear order, which may well not be the real one, and another order would have others.", "The couplings are from the energies of collinear orders, with the relaxed crystal held. 17 runs were made, in cells of up to 44 atoms. The k-meshes have 32 to 75 points.", "The model leaves out anisotropy, which can hold a collinear order against a small gain.", "The Curie–Weiss temperature is much rougher than an ordering temperature, and can have the wrong sign where couplings compete.", "A coupling's neighbours are the number of such pairs that an atom of its first site has, on average.", "With the same couplings, quantum spins S would have mean-field and Curie–Weiss temperatures (S + 1)/S times as large as these classical ones.", "The values leave out spin–orbit coupling.", "The remaining notes are on the crystal's structure and ground state.", "The magnetic orders were compared without spin–orbit coupling, which is strong on Rh, and can change which is lowest.", "r²SCAN can choose the wrong magnetic order, or give one to a crystal that really has none."], "caution": "Some of these results are doubtful; see the notes after them.", "structure": {"cell": {"a": 4.597, "b": 5.914, "c": 6.136, "alpha": 76.16, "beta": 72.96, "gamma": 76.63}, "sites": [["Hg", "2i", 0.3612, 0.3503, 0.3337], ["Rh", "1a", 0, 0, 0], ["F", "2i", 0.1922, 0.608, 0.575], ["F", "2i", 0.2453, 0.6805, 0.0271], ["F", "2i", 0.2546, 0.1114, 0.1269], ["F", "2i", 0.2658, 0.0543, 0.696]], "relaxed_in": "r²SCAN", "starting_structure": "a calculated one from the Alexandria database"}, "values": {"curie_temperature_K": null, "mean_field_temperature_K": null, "curie_weiss_temperature_K": 3.2, "model_keeps_the_order": false, "magnon_bandwidth_meV": null, "mean_spins_with_what_they_induce_μB": {"Rh": 1.0}, "chief_couplings": [{"pair": "Rh–Rh", "distance_Å": 4.6, "neighbours": 2, "J_meV": 0.49}, {"pair": "Rh–Rh", "distance_Å": 6.14, "neighbours": 2, "J_meV": -0.04}, {"pair": "Rh–Rh", "distance_Å": 6.5, "neighbours": 2, "J_meV": -0.03}, {"pair": "Rh–Rh", "distance_Å": 6.6, "neighbours": 2, "J_meV": -0.01}]}, "ground_state": {"method": "r²SCAN", "program": "dft", "energy_above_hull_meV_per_atom": 0, "magnetic_order": "ferromagnetic", "kind_of_order_is_decided_in_this_method": false}, "notes_on_the_results": {"notes": ["They are fitted to E = −Σ J e·e over pairs of unit vectors, so a positive J favours parallel spins. There are 7 couplings, out to 8.3 Å, which take in those of longer bonds. Of the couplings, 3 are too small to tell from none, and taken as none. The fit misses the energies by 0.00 meV per spin, where those energies span 1.1 meV per spin. One of the orders lies 0.16 meV per spin below the calculated order.", "All of one atom's couplings add up to: Rh +0.82 meV.", "Cooled in UppASD, the model ends in another collinear order, 0.15 meV per spin below this order. That gain is 26.9% of the cooled state's energy. In that state the Rh–Rh pairs at 6.14 Å that are parallel in this order have a mean cosine of −1.00, and the Rh–Rh pairs at 6.50 Å that are parallel in this order have a mean cosine of −1.00.", "In a classical Monte Carlo (UppASD) the cooled state orders at 1.8 K, against 4.4 K in mean field. Since that state isn't the collinear order that was calculated, neither of its temperatures is given as a value. In one direction its order has next to no stiffness, since its layers or chains are hardly coupled or since couplings cancel, and a lone layer or chain of such spins never quite orders. So the Monte Carlo's figure is only an estimate: the temperature at which the order spreads across the finite sample that was simulated, or across one of its layers. Whether and where the real crystal orders would depend on its anisotropy and on quantum fluctuations, which are left out.", "The remaining notes are on the crystal's structure and ground state.", "The crystal's relaxation began in space group C2/m with 11 atoms in the primitive cell, and didn't keep that symmetry.", "The magnetic order is undecided, since the lowest states are too close to rank with confidence.", "The gap depends on the order: in r²SCAN and on the same k-points, another state, with opposed spins and no net moment, has a gap that is 0.07 eV wider.", "Without a U, the gap in r²SCAN of a compound with moments on an open d shell can be several times too narrow."]}, "run_times": {"this_property": ["r²SCAN single point, 17 runs (spin-polarised): from 22 s (44 atoms, 32 k-points) to 70 s (44 atoms, 45 k-points) on 16 vCPUs (Intel Xeon), summing to 13 min.", "UppASD, classical Heisenberg Monte Carlo temperature scan with the model's ground state (2 spins and 8 couplings per cell, supercells of some thousands of spins): 27 s on 16 vCPUs (AMD EPYC).", "Together these used 3.7 vCPU-hours."]}}